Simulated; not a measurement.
{"formula": "InAsSe3", "space_group": "C2/m", "property": "self-trapping of a carrier as a small polaron", "of": {"carrier": "hole"}, "method": {"name": "r²SCAN+rVV10 supercell at one k-point, searched from several distortions in PBEsol, with the carrier's self-interaction avoided by taking its energy from an orbital of the distorted, neutral cell and its forces from a run with a twentieth of it, and corrected for the cell's size", "program": "VASP 6.6.1, with our DFT code for the permittivities, and pydefect 0.10.1 for the correction", "known_error": "In 34 cases in oxides and halides, of which only three were free holes, it agreed with measurement on whether a carrier traps itself."}, "notes": ["A starting distortion around a single atom was calculated for Se and As, and for no other element."], "caution": "The crystal's structure or ground state is in some doubt; see the notes after the results.", "structure": {"cell": {"a": 16.908, "b": 3.679, "c": 10.614, "beta": 117.26}, "sites": [["In", "4i", 0.1568, 0, 0.3894], ["As", "4i", 0.441, 0, 0.2337], ["Se", "4i", 0.1451, 0, 0.9233], ["Se", "4i", 0.3182, 0, 0.4097], ["Se", "4i", 0.4313, 0, 0.8148]], "relaxed_in": "r²SCAN+rVV10", "starting_structure": "a calculated one from the Alexandria database"}, "values": {"trapping_energy_eV": 0.0}, "ground_state": {"method": "r²SCAN+rVV10", "program": "our DFT code", "energy_above_hull_meV_per_atom": 102, "magnetic_order": "none"}, "notes_on_the_results": {"notes": ["The supercell has 50 atoms, and its images lie 10.6 Å apart. In that cell, at one mean-value k-point, away from Γ, VASP relaxed six starting distortions with PBEsol, and then with r²SCAN+rVV10 the lowest that stayed localised and the likeliest that didn't. In r²SCAN+rVV10, at that k-point, the undistorted cell's highest filled orbital is 87% on Se and 10% on As, counting only what lies within spheres about the atoms. The hole's level is the energy of the highest filled orbital of the distorted, neutral cell.", "A localised hole is only metastable, and costs 0.28 eV more than a free one at the valence-band top. So the trapping energy is given as 0. Its level lies 0.08 eV above that edge, and the distortion costs 0.36 eV.", "The carrier is shared by two Se, which close from 3.52 to 3.17 Å and hold 23% of its orbital each.", "These energies already include pydefect's correction for the cell's small size, mostly for the ions' polarisation beyond it. It lowers the hole's energy by 0.08 eV and deepens its level by 0.15 eV, but those parts depend on the supercell, and only the totals belong to the crystal. The correction uses a high-frequency permittivity of 5.1 to 7.8 by axis, and a static permittivity of 5.8 to 12.4 by axis, from our DFT code's perturbation theory with r²SCAN. That functional gives this crystal a direct gap of only 0.45 eV, so the permittivity is a rough one, from a coarse k-mesh that avoids the points of high symmetry.", "The remaining notes are on the crystal's structure and ground state.", "In r²SCAN+rVV10, a gap as narrow as this crystal's is often half the real one, or less."]}, "run_times": {"this_property": ["Our DFT code, r²SCAN single point, 2 runs (10 atoms): 11 s (36 k-points) and 21 s (144 k-points) on 4 vCPUs (AMD EPYC).", "Our DFT code, r²SCAN single point with band energies, 2 runs (10 atoms, 81 k-points): 9 s (bands at 52 k-points) and 15 s (bands at 132 k-points) on 16 vCPUs (AMD EPYC).", "Our DFT code, r²SCAN single point with band energies, 3 runs (10 atoms, 81 k-points, bands at 10 k-points): 13 to 17 s each on 4 vCPUs (AMD EPYC), summing to 44 s.", "Our DFT code, r²SCAN DFPT permittivity and Born charges with their ground state (10 atoms, 36 k-points): 2.7 min on 16 vCPUs (AMD EPYC).", "Our DFT code, r²SCAN DFPT Γ-point phonons with their ground state (10 atoms, 36 k-points): 16 min on 16 vCPUs (Intel Xeon).", "pydefect, finite-size charge corrections, 4 runs: 3 to 6 s each on 4 vCPUs (AMD EPYC), summing to 17 s."]}}